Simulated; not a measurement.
{"material": "amorphous Ge₆₀Ta₄₀ oxide", "family": "optical oxide films and glasses", "design": {"base": "Ge", "second": "Ta", "second_percent": 40, "third": null, "third_percent": 0, "fourth": null, "fourth_percent": 0}, "nominal_atomic_percent": {"Ge": 18.75, "O": 68.75, "Ta": 12.5}, "method": "One cell of this glass, which learned potentials quenched from the melt and DFT then relaxed. One cell's values scatter about the glass's. Springs kept the hot anions from pairing. So fast a quench leaves more disorder than a real glass has, and the composition may really crystallise or unmix. VASP then calculated the cells in r²SCAN+rVV10 at one k-point, without spin. A cell counts as relaxed if no force is over 0.15 eV/Å. A learned potential proposes how the ions follow a strain or a field, and directions in which it slides are pinned. That can leave one cell's modulus a fifth too high. The moduli are Voigt's averages, an upper bound. Neighbours are counted within 1.32 times the cation's usual distance to its three nearest anions, and their means are over the cations. The mean bond length averages each kind of bond's median. The formation energy is from the elements' crystals and molecules, whose runs had their own cutoff and k-meshes, with no correction. The electrons' responses are plain r²SCAN's. The spectrum is of independent electrons on a finer mesh, with the empty bands raised by HSE06's shift. Tauc's line is fitted where α is 30,000 to 200,000 per cm, and no gap is given where it ends well below the cells' lowest transitions. The index is at 633 nm, from ε∞ in a finite field, with that spectrum's dispersion.", "check_against_measurements": {"summary": "Against measurements on dense films and bulk glasses of oxides and oxynitrides, this method's mean error, and its root-mean-square error in a change, were: density 1% low and 5% (45 cases); Young's modulus 18% low and 21% (29 cases); index 1% high and 3% (34 cases); dielectric constant κ 3% low and 37% (76 cases); Tauc gap 13% low and 23% (31 cases, and 1 with no value). Over amorphous materials of all sorts, they were 1% high and 2% for 50 bond lengths, and 1% high and 13% for 53 coordination numbers. No formation energy or thermal conductivity was compared.", "properties": {"density": {"bar": "met", "least_change_taken_as_resolved": "12%"}, "Young's modulus": {"bar": "missed, with an error in a change of 21% (23% among films), against a bar of 11% and 64% for predicting no change", "least_change_taken_as_resolved": "26%"}, "refractive index": {"bar": "missed, with an error in a change of 4.1% among films, against a bar of 3.5% and 19% for predicting no change", "least_change_taken_as_resolved": "7%"}, "dielectric constant κ": {"bar": "missed, with an error in a change of 37% (45% among films), against a bar of 15% and 90% for predicting no change", "least_change_taken_as_resolved": "57%"}, "Tauc gap": {"bar": "missed, with an error in a change of 23%, against a bar of 9% and 39% for predicting no change", "least_change_taken_as_resolved": "26%"}, "mean bond length": {"bar": "missed, with an error in a change of 2.7% among films, against a bar of 2% and 22% for predicting no change", "least_change_taken_as_resolved": "4%"}, "mean coordination number": {"bar": "missed, with an error in a change of 13% (15% among films), against a bar of 10% and 69% for predicting no change", "least_change_taken_as_resolved": "17%"}}}, "atoms_in_the_cell": {"Ge": 18, "O": 66, "Ta": 12}, "density_g_per_cm3": 5.323, "youngs_modulus_gpa": 71.88, "mean_coordination": 4.8, "mean_bond_length_angstrom": 1.843, "formation_energy_ev_per_atom": -2.303, "static_dielectric_constant": 9.205, "refractive_index": 1.835, "tauc_gap_ev": 5.341, "bulk_modulus_gpa": 49.646, "shear_modulus_gpa": 28.553, "electronic_dielectric_constant": 3.268, "hse06_gap_between_levels_at_gamma_ev": 5.33, "failures": [], "structure_from_the_learned_potential": {"cubic_cell_side_angstrom": 11.326, "positions_angstrom": {"Ge": [[4.921, 6.648, 8.71], [4.087, 10.879, 5.601], [9.226, 3.82, 4.125], [8.007, 10.551, 10.351], [9.791, 9.356, 3.425], [5.538, 8.974, 3.859], [2.532, 1.936, 9.569], [0.679, 11.199, 2.196], [8.355, 5.211, 10.553], [2.98, 3.465, 0.994], [9.86, 1.549, 0.422], [9.182, 6.439, 2.129], [3.023, 1.628, 3.491], [7.05, 2.348, 1.224], [5.516, 4.911, 1.076], [5.763, 6.385, 5.767], [3.626, 4.688, 3.986], [9.507, 10.028, 6.529]], "O": [[1.114, 6.589, 7.46], [5.265, 10.966, 6.91], [1.592, 8.094, 10.958], [9.035, 3.91, 5.864], [2.282, 5.801, 4.005], [4.332, 4.093, 11.288], [9.938, 8.911, 5.147], [5.226, 4.936, 8.676], [2.805, 3.157, 4.329], [4.255, 0.777, 4.376], [5.79, 7.596, 9.896], [8.335, 9.052, 7.445], [10.849, 7.257, 9.539], [6.617, 1.49, 5.437], [7.484, 11.278, 8.863], [1.315, 2.646, 8.545], [1.61, 10.684, 0.798], [1.651, 0.527, 3.495], [6.726, 1.023, 2.325], [3.28, 6.891, 9.186], [8.6, 5.269, 3.328], [10.927, 6.226, 1.951], [2.422, 0.191, 9.637], [7.144, 5.658, 6.535], [10.412, 4.225, 8.11], [4.84, 5.015, 5.164], [6.453, 3.778, 2.048], [8.876, 8.088, 2.668], [9.13, 9.245, 10.061], [9.671, 6.587, 7.018], [10.971, 11.108, 6.775], [9.08, 10.921, 3.424], [6.684, 4.683, 10.906], [10.955, 3.787, 3.74], [8.754, 2.761, 1.023], [5.004, 7.276, 7.066], [0.031, 9.651, 2.705], [6.372, 2.266, 7.978], [6.378, 2.093, 10.946], [10.984, 1.184, 1.705], [3.501, 1.994, 1.852], [6.124, 7.405, 4.394], [4.077, 4.68, 2.289], [9.944, 4.53, 10.707], [7.862, 3.986, 8.905], [10.658, 1.981, 10.282], [1.275, 8.768, 5.795], [8.365, 6.387, 0.606], [6.605, 10.287, 4.239], [4.018, 9.391, 11.023], [4.165, 2.382, 9.226], [8.415, 0.047, 6.107], [10.759, 8.817, 7.52], [8.602, 2.263, 3.77], [8.283, 6.381, 9.148], [11.208, 6.351, 4.612], [6.83, 9.7, 0.002], [1.957, 2.702, 11.063], [5.504, 6.646, 1.084], [1.214, 5.149, 10.022], [2.604, 11.128, 6.501], [1.709, 9.243, 8.745], [8.809, 0.178, 0.214], [4.09, 9.321, 4.818], [1.607, 4.293, 1.759], [5.246, 8.982, 2.153]], "Ta": [[9.319, 7.954, 8.729], [2.274, 9.836, 10.61], [5.812, 3.312, 9.508], [0.668, 5.209, 3.117], [5.53, 8.414, 0.322], [0.003, 3.677, 9.596], [1.187, 10.063, 7.097], [7.565, 0.645, 3.99], [1.413, 6.891, 9.428], [6.809, 0.667, 7.159], [8.651, 4.909, 7.405], [11.304, 7.296, 6.18]]}}, "structure_relaxed_by_dft": {"cubic_cell_side_angstrom": 11.226, "positions_angstrom": {"Ge": [[4.911, 6.568, 8.626], [4.069, 10.752, 5.559], [9.128, 3.81, 4.088], [8.001, 10.499, 10.307], [9.721, 9.284, 3.401], [5.49, 8.878, 3.797], [2.403, 1.806, 9.359], [0.67, 11.122, 2.172], [8.253, 5.106, 10.447], [2.871, 3.359, 0.926], [9.794, 1.595, 0.444], [9.055, 6.407, 2.099], [3.008, 1.565, 3.459], [6.973, 2.318, 1.227], [5.395, 4.843, 1.027], [5.691, 6.321, 5.693], [3.597, 4.604, 3.929], [9.49, 10.012, 6.536]], "O": [[1.163, 6.524, 7.418], [5.267, 10.785, 6.867], [1.58, 7.984, 10.995], [8.914, 3.879, 5.819], [2.298, 5.769, 3.926], [4.237, 3.971, 11.117], [9.944, 8.907, 5.138], [5.154, 4.838, 8.546], [2.773, 3.087, 4.306], [4.28, 0.711, 4.29], [5.836, 7.562, 9.733], [8.274, 9.034, 7.414], [10.772, 7.171, 9.494], [6.546, 1.489, 5.4], [7.513, 0.026, 8.824], [1.274, 2.643, 8.339], [1.609, 10.689, 0.743], [1.637, 0.462, 3.513], [6.634, 0.976, 2.297], [3.322, 6.751, 9.275], [8.482, 5.255, 3.316], [10.803, 6.231, 1.902], [2.019, 0.05, 9.22], [7.08, 5.681, 6.508], [10.352, 4.258, 8.015], [4.834, 4.906, 5.095], [6.359, 3.75, 2.032], [8.737, 8.042, 2.682], [9.133, 9.197, 10.032], [9.636, 6.602, 6.971], [10.901, 11.127, 6.882], [9.06, 10.871, 3.386], [6.554, 4.622, 10.782], [10.868, 3.813, 3.761], [8.663, 2.809, 1.006], [4.872, 7.197, 6.978], [0.033, 9.538, 2.597], [6.287, 2.248, 7.893], [6.33, 2.025, 10.838], [10.944, 1.281, 1.72], [3.418, 1.903, 1.794], [6.073, 7.298, 4.297], [3.981, 4.576, 2.213], [9.886, 4.505, 10.634], [7.816, 3.937, 8.854], [10.518, 1.934, 10.136], [1.347, 8.84, 5.936], [8.207, 6.318, 0.592], [6.588, 10.155, 4.219], [4.005, 9.365, 10.835], [4.083, 2.143, 9.135], [8.391, 0.095, 6.031], [10.698, 8.826, 7.541], [8.52, 2.26, 3.689], [8.215, 6.317, 9.069], [11.176, 6.429, 4.555], [6.784, 9.648, 11.222], [1.86, 2.543, 10.894], [5.312, 6.58, 1.003], [1.254, 5.047, 9.979], [2.625, 11.137, 6.468], [1.753, 8.925, 8.719], [8.764, 0.193, 0.325], [4.046, 9.192, 4.774], [1.516, 4.219, 1.693], [5.19, 8.926, 2.095]], "Ta": [[9.247, 7.897, 8.68], [2.211, 9.672, 10.528], [5.681, 3.221, 9.429], [0.656, 5.217, 3.067], [5.484, 8.349, 0.27], [0.011, 3.639, 9.498], [1.247, 10.148, 7.278], [7.504, 0.64, 3.96], [1.435, 6.805, 9.371], [6.776, 0.644, 7.107], [8.595, 4.908, 7.355], [0.068, 7.349, 6.148]]}}, "run_times": ["melt and quench on the learned potential PET-MAD-S 1.6 (with VASP's single points, to correct its pressure), 6 runs (96 to 99 atoms): 6,059 to 8,557 s each on 4 vCPUs (AMD EPYC, Intel Xeon).", "r²SCAN+rVV10 relaxation in VASP, 6 runs (96 to 99 atoms): 685 to 2,013 s each on 16 vCPUs (AMD EPYC, Intel Xeon).", "r²SCAN response to a field in VASP, 4 runs (96 to 99 atoms): 2,676 to 3,212 s each on 16 vCPUs (AMD EPYC).", "r²SCAN+rVV10 force constants in VASP, 4 runs (96 to 99 atoms): 918 to 1,197 s each on 16 vCPUs (AMD EPYC, Intel Xeon).", "r²SCAN+rVV10 elastic constants in VASP, 6 runs (96 to 99 atoms): 1,663 to 2,878 s each on 16 vCPUs (AMD EPYC, Intel Xeon).", "HSE06 levels in VASP, 4 runs (96 to 99 atoms): 217 to 373 s each on 16 vCPUs (AMD EPYC).", "r²SCAN optical spectrum in VASP, 4 runs (96 to 99 atoms): 687 to 1,211 s each on 16 vCPUs (AMD EPYC).", "r²SCAN response to a field in VASP (again, by damped steps, as the Born charges had missed their sum rule) (96 atoms): 3,639 s on 16 vCPUs (AMD EPYC)."]}